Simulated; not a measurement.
{"formula": "CuPtCrO6", "space_group": "C2/c", "property": "magnetocrystalline anisotropy and orbital moments", "method": {"name": "r²SCAN with spin–orbit coupling, by second variation with a local stand-in for r²SCAN's exchange–correlation kernel in the spins' response", "program": "dft", "known_error": "On 20 ferromagnetic metals in our tests, given their measured structures and orders, it had the measured easy direction for 15 and the anisotropy constant within a factor of two for 10, but another order can reverse its sign."}, "notes": ["The finest k-mesh has 2,048 points, with 108 empty bands and a smearing of 0.1 eV.", "An element's sites are numbered as they come in the structure.", "The remaining notes are on the crystal's structure and ground state.", "r²SCAN+U can choose the wrong magnetic order, or give one to a crystal that really has none.", "With a U, an order of the d orbitals can distort a crystal far more than it really does."], "caution": "The crystal's structure or ground state is in some doubt; see the notes after the results.", "structure": {"cell": {"a": 5.085, "b": 8.504, "c": 8.499, "beta": 92.91}, "sites": [["Cu", "4a", 0, 0, 0], ["Pt", "4e", 0, 0.3314, 0.25], ["Cr", "4e", 0, 0.6675, 0.25], ["O", "8f", 0.1337, 0.4946, 0.6271], ["O", "8f", 0.1595, 0.1783, 0.6284], ["O", "8f", 0.1758, 0.1699, 0.1267]], "relaxed_in": "r²SCAN+U (U = 3 eV on Cu and 1 eV on Cr)", "starting_structure": "a calculated one from the Alexandria database"}, "values": {"anisotropy_constant_MJ_per_m3": null}, "ground_state": {"method": "r²SCAN+U", "program": "dft", "energy_above_hull_meV_per_atom": 175, "magnetic_order": "ferrimagnetic"}, "notes_on_the_results": {"notes": ["None of the figures below is given as a value, since it is an oxide or a halide that comes out as a metal, which is often false and then spoils the anisotropy.", "Spin–orbit coupling is added to the collinear state by second variation. In r²SCAN the spin moments within atomic spheres are Cu 0.82, Pt 0.27, Cr −1.52, O2 0.23, O3 0.25, O1 0.32 μB. This calculation leaves out the U, so its moments and gap differ from the ground state's. The net spin moment gives μ₀M = 0.13 T. The magnetic atoms are taken to be those of Cu and Cr.", "The easiest direction comes out as b. Spins along [1 0 0.12] cost 1.25 meV per magnetic atom more, and along [1 0 −4], the hardest, 2.54. The barrier between the first two is K = 4.38 MJ/m³, to within about 0.11 from the k-points and their smearing.", "Orbital moments within atomic spheres, in second variation, with the spins along b and then along [1 0 0.12], and positive where parallel to the atom's spin: Cu 0.063 and 0.066; Pt 0.086 and 0.066; Cr −0.065 and −0.065; O2 0.008 and 0.008; O3 0.009 and 0.013; O1 0.015 and 0.008 μB.", "In the calculated order, spins are opposed in all of the Cr–Cu pairs at 3.53 Å and in all at 3.68 Å. The real crystal's pattern can be another.", "The remaining notes are on the crystal's structure and ground state.", "The crystal's relaxation began in space group P-31c with 18 atoms in the primitive cell, and didn't keep that symmetry.", "The crystal comes out as a metal with its U, which suits insulators: a U favours moments, and an order of charges or orbitals that would open a gap can be missed."]}, "run_times": {"this_property": ["r²SCAN single point with force-theorem magnetic anisotropy, 2 runs (18 atoms, 256 k-points, spin-polarised): 1.7 min and 6.6 min (2,048-point k-mesh for the non-self-consistent bands) on 16 vCPUs (Intel Xeon).", "pymatgen, Ewald sums of magnetic dipoles: 1 s on 4 vCPUs (AMD EPYC).", "Together these used 2.2 vCPU-hours."]}}